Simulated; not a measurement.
{"formula": "Nb6W5Fe", "space_group": "Immm", "property": "magnetic ground state among collinear orders", "method": {"name": "r²SCAN", "program": "dft", "known_error": "On metals of V to Ni other than oxides and halides in our tests, it told rightly whether a magnet has a net moment or is an antiferromagnet in 82 of 96, made strong magnets' net moments 14% too large on average, and gave moments to 13 of 22 that have no magnetic order. Its competing phases and elements may have used any of our builds. Put on one zero, their energies agreed within 0.13 meV per atom in nine of ten, but about one magnetic run in fifty ended in another state."}, "notes": ["The moments are spins alone, and a site's is that within a sphere whose radius is about 0.4 of its atom's shortest bond.", "A label such as Nb2 counts that element's sites, in the structure's order.", "The values with spin–orbit coupling rest on a further run, with no atom moved and the spins started along c. All the others leave it out.", "r²SCAN puts the magnetic metals Cr, Fe and Co too low in energy beside many of their compounds, so one that has been made can seem unstable, most of all where that element is among its competing phases.", "Plain r²SCAN's moments in the antiferromagnetic metals that we tested were about right where the measured ones are large, but 1 to 2 μB too high where those are about 2 μB or less. Plain r²SCAN also gives moments, small or large, to many metals that have no magnetic order."], "caution": "Some of these results are doubtful; see the notes after them.", "structure": {"cell": {"a": 4.539, "b": 6.419, "c": 13.612}, "sites": [["Nb", "4g", 0, 0.2519, 0], ["Nb", "8l", 0, 0.249, 0.3345], ["W", "2b", 0, 0.5, 0.5], ["W", "4i", 0, 0, 0.1664], ["W", "4j", 0.5, 0, 0.3341], ["Fe", "2c", 0.5, 0.5, 0]], "relaxed_in": "r²SCAN", "starting_structure": "a guess, made by putting other elements into a known structure and scaling its cell"}, "values": {"magnetic_order": "antiferromagnetic", "kind_of_order_is_decided_in_this_method": true, "net_moment_μB_per_formula_unit": 0.0, "site_moments_μB": {"Nb2": [0.06, -0.06], "W1": [0.06, -0.06], "Fe": [2.15, -2.15]}, "with_spin_orbit": {"sizes_of_spin_moments_μB": {"Fe": 2.15}}, "without_it_on_the_same_k_points": {"sizes_of_spin_moments_μB": {"Fe": 2.13}}, "list_of_orders": [{"order": "the ground state's order (spins opposed in all of the Fe–Fe pairs at 4.55 Å, none at 6.41 Å and half at 7.86 Å)", "energy_meV_per_magnetic_atom": -22}, {"order": "parallel spins", "energy_meV_per_magnetic_atom": 0}, {"order": "spins opposed in none of the Fe–Fe pairs at 4.55 Å, none at 6.41 Å and all at 7.86 Å", "energy_meV_per_magnetic_atom": 2.6}, {"order": "spins opposed in all of the Fe–Fe pairs at 4.55 Å, all at 6.41 Å and half at 7.86 Å", "energy_meV_per_magnetic_atom": 18.6}]}, "ground_state": {"method": "r²SCAN", "program": "dft", "energy_above_hull_meV_per_atom": 60}, "notes_on_the_results": {"notes": ["By their coarse meshes of k-points, the list's energies can be several meV off.", "Spins are opposed in all of the Fe–Fe pairs at 4.54 Å and in none at 6.42 Å. The spins form alternating (101) layers, 4.3 Å apart.", "This is the lowest state found from ten collinear starts. The list's distances and energies, per Fe, are from rougher runs with fewer k-points, on the structure relaxed from parallel spins. With the two compared states relaxed and with the full k-points, this state lies 25 meV per Fe below parallel spins. The list leaves out further states, from +26 up."]}}